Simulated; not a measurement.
{"formula": "Zr2Pd9Te", "space_group": "P4/mmm", "property": "Bader charges", "method": {"name": "r²SCAN, with Bader's analysis of the density", "program": "our DFT code", "known_error": "In our tests on over 100 crystals, our DFT code's and VASP's mean charges of an element differed by 0.01 e in the median, and by about 0.3 e at most, in perchlorates, where our DFT code's match a calculation with all the electrons."}, "notes": ["Sites are numbered by element in the order of the structure's list, and are given only where an element's atoms differ by 0.05 e or more.", "A Bader charge is not an oxidation state: in a salt it's usually smaller, and in an alloy it also counts how the atoms share the space.", "Our own script averages the atoms' charges, and gives any maximum of the density on a bond between two like atoms of a non-metal or metalloid to those atoms.", "Electrons between the atoms, as in an electride, count as an atom's unless the density has a maximum there.", "The values leave out spin–orbit coupling."], "structure": {"cell": {"a": 4.008, "c": 12.198}, "sites": [["Zr", "2g", 0, 0, 0.3346], ["Pd", "1c", 0.5, 0.5, 0], ["Pd", "2e", 0, 0.5, 0.5], ["Pd", "2h", 0.5, 0.5, 0.3384], ["Pd", "4i", 0, 0.5, 0.1779], ["Te", "1a", 0, 0, 0]], "relaxed_in": "r²SCAN", "starting_structure": "a calculated one from the Alexandria database"}, "values": {"mean_charges_e": {"Zr": 1.82, "Pd": -0.42, "Te": 0.12}, "charges_of_unlike_sites_e": {"Pd1": -0.12, "Pd2": -0.58, "Pd3": -0.53, "Pd4": -0.35}, "mean_basin_volumes_Å3": {"Zr": 12.3, "Pd": 16.7, "Te": 20.6}}, "ground_state": {"method": "r²SCAN", "program": "our DFT code", "energy_above_hull_meV_per_atom": 29, "magnetic_order": "none"}, "run_times": {"this_property": ["Our DFT code, r²SCAN single point with Bader charges (12 atoms, 432 k-points): 47 s on 4 vCPUs (Intel Xeon)."]}}